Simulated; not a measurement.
{"formula": "SrF2", "space_group": "Fm-3m", "property": "Seebeck coefficient against doping and temperature", "of": {"carriers": "electrons"}, "method": {"name": "Boltzmann equation at a constant relaxation time, on HSE06's bands with spin–orbit coupling, as our own script fitted them to its levels and r²SCAN's", "program": "The DFT code and BoltzTraP2 26.3.1", "known_error": "In our only tests with gaps over 1 eV in r²SCAN, on three oxides and TiCoSb, whose gaps reach 2.2 eV, it fell short of all 14 measured coefficients, typically by a third."}, "notes": ["BoltzTraP2 interpolated the bands from 144 k-points that symmetry leaves distinct, and misses further points near the edges by about 1 meV.", "Each mass is that of one parabolic band with as many electrons and the same conductivity or Seebeck coefficient.", "While one sign of carrier conducts, the coefficient depends on how the relaxation time changes with energy, and not on its length. The second set of values has scattering in proportion to the density of states, which in doped crystals missed measurements by more, nearly always falling short, and sometimes had the wrong sign.", "The highest power factor is sought among the dopings of 10¹⁷ to 10²¹ per cm³ that give the coefficient the carriers' own sign, and leave the Fermi level within 0.5 eV of the gap.", "Doping only moves the Fermi level in the static crystal's bands, which is crude at 10²¹ per cm³. Phonon drag and polarons are left out, and whether the crystal can be so doped or so heated isn't calculated.", "The remaining notes are on the crystal's structure and ground state.", "The gap of a halide in r²SCAN is typically 25 to 35% too narrow, by our tests."], "caution": "Some of these results are doubtful; see the notes after them.", "values": {"net_doping_per_cm3": [1e+18, 1e+19, 1e+20, 1e+21], "seebeck_coefficient_microvolt_per_K": {"300 K": [-409, -218, -71, null], "600 K": [-499, -303, -128, null], "900 K": [-552, -355, -170, null]}, "seebeck_coefficient_with_scattering_by_density_of_states_microvolt_per_K": {"300 K": [-361, -176, -47, null], "600 K": [-452, -258, -92, null], "900 K": [-504, -308, -129, null]}, "conductivity_over_relaxation_time_1e18_per_ohm_m_s": {"300 K": [0.054, 0.54, 5.2, null], "600 K": [0.053, 0.53, 5.2, null], "900 K": [0.052, 0.52, 5.1, null]}, "fermi_level_above_the_conduction_band_bottom_eV": {"300 K": [-0.06, 0.01, 0.15, null], "600 K": [-0.17, -0.04, 0.13, null], "900 K": [-0.3, -0.12, 0.1, null]}, "conductivity_mass_in_electron_masses": {"300 K": [0.53, 0.53, 0.54, null], "600 K": [0.53, 0.54, 0.55, null], "900 K": [0.54, 0.55, 0.55, null]}, "seebeck_mass_in_electron_masses": {"300 K": [0.52, 0.52, 0.52, null], "600 K": [0.52, 0.52, 0.53, null], "900 K": [0.52, 0.52, 0.53, null]}, "highest_power_factor_over_relaxation_time_1e10_W_per_m_K2_s": {"300 K": 3.0, "600 K": 8.4, "900 K": 15}, "doping_at_that_power_factor_per_cm3": {"300 K": 3e+19, "600 K": 9e+19, "900 K": 2e+20}, "seebeck_coefficient_at_that_power_factor_microvolt_per_K": {"300 K": -131, "600 K": -132, "900 K": -135}, "gap_of_these_bands_eV": 9.02}, "structure": {"cell": {"a": 5.791}, "sites": [["Sr", "4a", 0, 0, 0], ["F", "8c", 0.25, 0.25, 0.25]], "relaxed_in": "r²SCAN", "starting_structure": "a calculated one from the Materials Project"}, "ground_state": {"method": "r²SCAN", "program": "dft", "energy_above_hull_meV_per_atom": 0, "magnetic_order": "none"}, "notes_on_the_results": {"notes": ["The bands are r²SCAN's, corrected by a fit to HSE06's own levels at 58 k-points. Near the edges the fit misses a point that is left out of it by about 1 meV, on average.", "The bands have a gap of 9.02 eV, against a gap of 7.61 eV in r²SCAN with spin–orbit coupling.", "Within 0.3 eV of their bottom, the conduction bands have minima at Γ (one valley).", "A null Seebeck coefficient at one doping is where the Fermi level would lie over 0.5 eV beyond the gap, which wasn't calculated.", "The remaining notes are on the crystal's structure and ground state.", "The crystal's relaxation began in space group Pnma with 12 atoms in the primitive cell, and ended within 0.03 Å of the higher symmetry of space group Fm-3m."]}, "run_times": {"this_property": ["r²SCAN+SOC single point with band energies, 5 runs (3 atoms, 6×6×6 k-mesh): from 6 s (bands at 10 k-points) to 12 s (bands at 133 k-points) on 4 vCPUs (AMD EPYC), summing to 37 s.", "Gaussian-process model of a hybrid's correction to the bands, 3 runs: 2 s each on 4 vCPUs (AMD EPYC), summing to 6 s.", "HSE06+SOC single point with band energies, 2 runs (3 atoms, 5×5×5 k-mesh, light settings): 12 s (bands at 20 k-points) and 13 s (bands at 28 k-points) on 16 vCPUs (AMD EPYC).", "BoltzTraP2, band interpolation and Boltzmann transport (3 atoms, 6 bands, 144 irreducible k-points): 11 s on 4 vCPUs (AMD EPYC).", "BoltzTraP2, band interpolation and search for valleys (3 atoms, 6 bands, 144 irreducible k-points): 6 s on 4 vCPUs (AMD EPYC).", "Together these used 11 vCPU-minutes."]}}